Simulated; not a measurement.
{"defect": "a vacancy of O", "place": "4.3 Å from the electrode's outer plane at interface 2, in the monoclinic ZrO₂", "stack": "monoclinic ZrO₂(010) between TiN(001) electrodes", "series": ["A vacancy of O (3-fold in the interior), in a stack of monoclinic ZrO₂(010) between TiN(001) electrodes, by its depth"], "model": "The clean cell has 288 atoms and an area of 108 Å², with sides of 10.7 and 10.8 Å. It repeats the electrode and the oxide with no vacuum, so it's a shorted capacitor with two interfaces, whose outer planes of metal are 21.6 Å apart. The electrode is 5 atomic planes of rock-salt TiN(001). It's strained by +3.3% and −2.3% in the plane, to fit the oxide, which has r²SCAN's lattice. The oxide has its exact formula, with no further oxygen for the electrode. From interface 1 to 2, its planes of 8 cations have 12, 12, 16, 16, 16, 16, 13 and 11 O atoms before, between and after them. The electrode has drawn O outwards, so that the oxide's outer layers are rebuilt and have O vacancies of their own. The learned potential PET-MAD annealed its faces from 2200 K, with springs that kept the electrode whole and the layers from mixing. r²SCAN took the lowest of 3 such stacks, tried 14 local disturbances on it (none of the last round lowered it by over 0.06 eV), and relaxed its atoms and period. It is one model, and a real interface has many structures. This stack's scavenging energies on an inner site of N are for the electrode's middle plane. ", "method": "Plane-wave PAW DFT in our DFT code, with waves that fade out about a cutoff of 510 eV and end at 561, a shifted 2×2×1 k-mesh and 0.2 eV of Gaussian smearing, extrapolated to none. The meta-GGA r²SCAN and the screened hybrid HSE06 each relaxed all the atoms, and the meta-GGA LAK is a single point on r²SCAN's structures. Each functional's last run had a search for lower electronic states, and a free spin unless a note says otherwise. A hybrid gives the oxide the widest gap of these, and is the least suited to the metal. The learned potential PET-MAD relaxed 9 starts at this site. r²SCAN relaxed 3 of the resulting forms and the unrelaxed site, and then the lowest with its ions moved as for a higher and a lower charge. HSE06 began from r²SCAN's lowest, from any near rival of another charge, from the unrelaxed site, and with those moves if a level lay near the Fermi level. Before r²SCAN's lowest form was chosen, another learned potential relaxed 64 distortions of the best so far, which gave no new form to try. The lattice is the clean stack's. Every formation energy includes r²SCAN's step to a 4×4×1 mesh, which is −0.01 eV. The oxide's band edges are its bulk's in the same functional, lined up by the potential at its inner atoms. The cell is neutral, so any charge on the defect comes from the electrodes, whose Fermi level sets it. Every value is for this cell's 9.2 × 10¹³ defects per cm², with no correction to a lone defect. Inside the oxide that density favours smaller charges, lowers a positive defect's levels and raises a negative one's. No value has vibrations or temperature.", "known_errors": "Against 10 measured barriers for electrons, in stacks with stoichiometric interfaces, HSE06 was 1.34 eV off on average (42% of their size), mostly too low. That failed our check, as it did no better between like cases than predicting no change. Against 8 measured barriers for electrons, in stacks with oxidised interfaces, HSE06 was 0.80 eV off on average (25% of their size), mostly too low. That failed our check, as it did no better between like cases than predicting no change. A defect's shift of the barrier had the measured sign in 9 of 9 cases in HSE06, as a median over sites, though 7 of those medians were under 0.1 eV. No formation energy or size of a shift was checked. Where this model's barriers differ from a real gate's, a defect inside the oxide can take another charge there, and its energy differs by about its charge times that. In r²SCAN, doubling the cell's area (at one k-point) lowered the formation energies of charged defects inside the oxide by 0.07 to 0.21 eV in HfO₂ (four cases, averaging 3.5% of their mean size) and by 0.4 to 0.5 eV in SiO₂ (three, 23%). It moved two in amorphous Al₂O₃ by −0.1 and +0.7 eV, the second of which had rebuilt the small cell's glass, and two at an interface by up to 0.06 eV. A harder search, from other random starts, agreed within 0.02 eV in 22 of 23 sampled cases, and lowered one O vacancy in a glass by 1.4 eV (23%). Both used only PET-MAD. Further starts from another learned potential lowered 5 of 50 cases by over 0.1 eV, by a median of 0.4 eV (19%) and up to 4.8, and the method says whether this case had those. No search annealed, so a lower form can still be missed, above all in a glass.", "notes": ["In r²SCAN the bonding also changed over 5 Å from the defect (N4–Zr276 and Zr276–O285), which is particular to this model, and the bands' shifts include that dipole."], "conventions": "A formation energy exchanges atoms with O₂ molecules. Edges and peaks count from the Fermi level, and the near atoms' places from the defect, with z rising through the oxide from interface 1 to 2. The barrier runs from the Fermi level to the oxide's conduction edge, and HSE06's is for its own relaxed stack. The bands' shift fades towards a far electrode because the two are shorted. The barrier's shift follows that of the bands back to the nearer interface, and a positive one raises the electrode's effective work function. A peak is one in the density of Kohn–Sham states on the oxide's atoms near the defect, between −5 and +2.8 eV, and isn't a charge transition level. An orbital of both spins that lay wholly on those atoms would count as two states. The energy of moving this site's O atom elsewhere is the vacancy's formation energy plus that of the O in its new place, in a separate cell with r²SCAN's structure, so the two don't interact. A negative scavenging energy means that the electrode's interior would take it. An O that is added at the interface often takes another's site and pushes that one along it or into the oxide, so its energy depends on this model's structure.", "the_site_in_the_clean_stack_in_r²SCAN": [{"atom": "O258", "bonds_angstrom": ["Zr 2.03", "Zr 2.07", "Zr 2.18"], "bader_charge": -1.29}], "formation_energy_eV": {"HSE06": 5.74, "LAK": 5.56, "r²SCAN": 5.83}, "scavenging_energies_eV": {"on an inner site of the electrode's N in its middle plane, which is pushed towards the interface or into it": {"HSE06": 7.34, "LAK": 7.19, "r²SCAN": 7.32}, "in a vacancy of N that the electrode already has": {"HSE06": 1.76, "LAK": 1.09, "r²SCAN": 1.26}}, "moving_its_O_to_the_nearer_interface_eV": {"HSE06": 0.42, "LAK": -0.21, "r²SCAN": 0.2}, "shift_of_that_barrier_eV": {"HSE06": 0.0, "LAK": 0.09, "r²SCAN": 0.09}, "agreement_of_the_functionals": {"formation_energy": "the same sign in all, with a spread of 0.27 eV, or 5% of its mean size", "shift_of_the_barrier": "within 0.02 eV of zero in some, with a spread of 0.09 eV"}, "relaxed_structure": {"HSE06": {"bonds_angstrom": {"Zr254": {"O268": 2.0, "O246": 2.07, "O238": 2.1, "O263": 2.12, "O241": 2.23}, "Zr250": {"O234": 2.05, "O246": 2.08, "O265": 2.1, "O244": 2.3, "O239": 2.31, "O262": 2.4}, "Zr274": {"O269": 2.01, "O286": 2.03, "O262": 2.06, "O268": 2.17, "O282": 2.62}}, "distances_across_the_vacancy_angstrom": {"Zr254–Zr250": {"now": 3.23, "clean": 3.28}, "Zr250–Zr274": {"now": 3.32, "clean": 3.61}, "Zr254–Zr274": {"now": 3.35, "clean": 3.89}}, "new_bonds_between_host_atoms_angstrom": {"O268–Zr274": 2.17}, "broken_bonds_angstrom": {"N6–Zr274": 3.21, "O264–Zr280": 3.14, "O268–Zr280": 2.85, "O270–Zr274": 2.85}, "largest_move_of_a_host_atom_angstrom": {"within 5 Å": 0.69, "beyond": 0.16}, "near_atoms_angstrom": {"Zr274": [-1.09, 0.4, 1.25], "Zr254": [1.22, 1.2, -1.05], "O268": [-0.28, 2.0, 0.02], "Zr250": [-0.5, -1.51, -1.4], "O262": [-2.23, -0.24, -0.34], "O269": [-0.55, 2.28], "O246": [1.27, -0.62, -2.03], "O265": [0.46, -2.79, -0.04], "O238": [-0.01, 1.9, -2.6], "Zr277": [0.17, -2.63, 2.08], "O282": [-1.86, -1.97, 2.03], "O234": [-1.33, -0.68, -3.07], "O286": [-1.38, 2.07, 2.37], "O263": [2.64, 2.43, -0.06], "Zr252": [-1.33, 3.21, -1.44], "O264": [-2.9, 2.72, -0.12], "Zr253": [-3.84, 0.91, -1.04], "O239": [0.7, -3.05, -2.65], "O241": [2.65, 1.9, -2.6], "O244": [-1.99, -3.02, -2.3]}}, "r²SCAN": {"bonds_angstrom": {"Zr254": {"O268": 2.01, "O246": 2.08, "O263": 2.11, "O238": 2.14, "O241": 2.23}, "Zr250": {"O234": 2.05, "O246": 2.09, "O265": 2.1, "O244": 2.32, "O262": 2.34, "O239": 2.36}, "Zr274": {"O269": 2.01, "O286": 2.03, "O262": 2.09, "O268": 2.23, "O282": 2.46, "O270": 2.75}}, "distances_across_the_vacancy_angstrom": {"Zr254–Zr250": {"now": 3.23, "clean": 3.28}, "Zr250–Zr274": {"now": 3.34, "clean": 3.55}, "Zr254–Zr274": {"now": 3.4, "clean": 3.88}}, "new_bonds_between_host_atoms_angstrom": {"N4–Zr276": 2.85, "O268–Zr274": 2.23, "Zr276–O285": 2.49}, "broken_bonds_angstrom": {"N6–Zr274": 3.09, "O264–Zr280": 3.1}, "largest_move_of_a_host_atom_angstrom": {"within 5 Å": 0.74, "beyond": 0.4}}}, "other_minima_without_the_electronic_search": {"HSE06": [{"eV_higher": 0.22, "spin_in_the_oxide_muB": 0.1}], "r²SCAN": [{"eV_higher": 0.21}]}, "electrons": {"HSE06": {"oxide_edges_nearest_the_defect_in_the_clean_stack_eV": {"valence": -4.56}, "those_edges_as_the_layer_of_defects_shifts_them_eV": {"valence": -4.61, "conduction": 0.6}, "peaks_that_it_adds_in_that_gap": [{"eV": -1.1, "state": "filled", "states_on_the_near_atoms": 1.8, "mostly_on": ["Zr250", "Zr254", "Zr274"]}], "bader_electrons_gained_by_the_electrode": 0.05, "bader_charges": {"Zr254": 2.31, "Zr250": 2.23, "Zr274": 2.39}, "their_changes_from_the_clean_stack": {"Zr254": -0.39, "Zr250": -0.48, "Zr274": -0.3}, "spin_on_the_near_atoms_muB": 0.04, "shift_of_the_oxide's_bands_eV_by_distance_from_that_interface": {"5 Å": -0.05, "9 Å": 0.0, "11 Å": 0.01, "14 Å": 0.01, "17 Å": 0.0}}, "LAK": {"oxide_edges_nearest_the_defect_in_the_clean_stack_eV": {"valence": -3.91}, "those_edges_as_the_layer_of_defects_shifts_them_eV": {"valence": -3.86, "conduction": 0.42}, "peaks_that_it_adds_in_that_gap": [{"eV": -0.78, "state": "filled", "states_on_the_near_atoms": 1.8, "mostly_on": ["Zr250", "Zr254", "Zr274"]}], "bader_electrons_gained_by_the_electrode": 0.09, "bader_charges": {"Zr254": 2.32, "Zr250": 2.18, "Zr274": 2.39}, "their_changes_from_the_clean_stack": {"Zr254": -0.37, "Zr250": -0.52, "Zr274": -0.28}, "spin_on_the_near_atoms_muB": 0.04, "shift_of_the_oxide's_bands_eV_by_distance_from_that_interface": {"5 Å": 0.05, "9 Å": 0.05, "11 Å": 0.04, "14 Å": 0.02, "17 Å": 0.01}}, "r²SCAN": {"oxide_edges_nearest_the_defect_in_the_clean_stack_eV": {"valence": -3.8, "conduction": 0.36}, "those_edges_as_the_layer_of_defects_shifts_them_eV": {"valence": -3.76, "conduction": 0.39}, "peaks_that_it_adds_in_that_gap": [{"eV": -0.66, "state": "filled", "states_on_the_near_atoms": 1.8, "mostly_on": ["Zr250", "Zr254", "Zr274"]}], "bader_electrons_gained_by_the_electrode": 0.09, "bader_charges": {"Zr254": 2.29, "Zr250": 2.18, "Zr274": 2.36}, "their_changes_from_the_clean_stack": {"Zr254": -0.36, "Zr250": -0.48, "Zr274": -0.28}, "spin_on_the_near_atoms_muB": 0.03, "shift_of_the_oxide's_bands_eV_by_distance_from_that_interface": {"5 Å": 0.04, "9 Å": 0.05, "11 Å": 0.04, "14 Å": 0.02, "17 Å": 0.01}}}, "in_a_second_code": {"about": "r²SCAN single points in VASP at 600 eV, on the same structures and 2×2×1 mesh, with and without spin, and with its own molecules' energies and our DFT code's step to the denser mesh.", "formation_energy_eV": 5.84, "shift_of_the_barrier_eV": 0.09}, "run_times": ["search of the defect's forms with the learned potential PET-MAD, 5 runs (287 to 289 atoms): 121 to 435 s each on 16 vCPUs (AMD EPYC).", "relaxation with r²SCAN in our DFT code, 8 runs (287 to 288 atoms): 156 to 3,315 s each on 16 vCPUs (AMD EPYC, AMD EPYC 9755, AMD EPYC 9R45, Intel Xeon, Intel Xeon 6975P-C).", "single point with r²SCAN in our DFT code, 11 runs (287 to 289 atoms): 302 to 1,689 s each on 32 vCPUs (AMD EPYC, AMD EPYC 9755, Intel Xeon).", "relaxation with r²SCAN in our DFT code, 19 runs (288 to 289 atoms): 339 to 1,661 s each on 32 vCPUs (AMD EPYC, AMD EPYC 9755, Intel Xeon).", "relaxations with a learned potential, and not DFT, 5 runs (287 to 289 atoms): 6 to 14 s each on one shared H100.", "single point with r²SCAN in our DFT code, 3 runs (287 atoms): 2,370 to 5,482 s each on 16 vCPUs (AMD EPYC, AMD EPYC 9755).", "single point with HSE06 in our DFT code, 3 runs (288 to 289 atoms): 236 to 314 s each on one H200.", "relaxation with HSE06 in our DFT code, 2 runs (287 to 288 atoms): 81 to 131 s each on one H100.", "relaxation with HSE06 in our DFT code, 4 runs (287 atoms): 2,569 to 5,815 s each on 60 vCPUs (AMD EPYC, Intel Xeon).", "single point with HSE06 in our DFT code, 6 runs (287 to 289 atoms): 289 to 425 s each on one H100.", "single point with LAK in our DFT code, 4 runs (288 to 289 atoms): 827 to 1,252 s each on 32 vCPUs (AMD EPYC, Intel Xeon).", "single point with LAK in our DFT code, 3 runs (287 atoms): 2,238 to 5,757 s each on 16 vCPUs (AMD EPYC, AMD EPYC 9755, Intel Xeon Platinum 8375C).", "survey of an interstitial's places with the learned potential PET-MAD, 2 runs (289 atoms): 95 to 163 s each on 16 vCPUs (AMD EPYC, Intel Xeon).", "single point with PBEsol in our DFT code, 4 runs (288 to 289 atoms): 513 to 1,260 s each on 32 vCPUs (AMD EPYC, Intel Xeon).", "single point with PBEsol in our DFT code (287 atoms): 1,407 s on 16 vCPUs (AMD EPYC)."]}